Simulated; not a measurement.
{"formula": "WP2", "space_group": "Cmc2_1", "property": "core-level binding energy in X-ray photoemission", "of": {"line": "P 2p3/2"}, "method": {"name": "HSE06 without the valence electrons' spin–orbit coupling, with a core electron lifted to the Fermi level on one atom in a supercell of 36 atoms, and the valence electrons relaxed (ΔSCF)", "program": "dft", "known_error": "In our tests without moments, this calculation in HSE06 missed 25 measured lines of B to Ti by 0.45 eV on average, mostly on the low side."}, "notes": ["The sites of P are numbered as the structure lists them, and a value without a site is the mean over its atoms.", "The energies are the calculation's own, with no measured line to set their scale. In the supercell, the DFT code's search for a lower state of the electrons was off. Satellites, vibrations and surfaces are left out.", "The remaining notes are on the crystal's structure and ground state.", "A real form can lie above another if it is made at high pressure or temperature. DFT can also misrank two forms, as r²SCAN puts rutile above anatase, and hcp Co above bcc."], "structure": {"cell": {"a": 3.184, "b": 11.17, "c": 4.99}, "sites": [["W", "4a", 0, 0.0934, 0], ["P", "4a", 0, 0.2994, 0.1986], ["P", "4a", 0, 0.4308, 0.8815]], "relaxed_in": "r²SCAN", "starting_structure": "a measured one from the Crystallography Open Database"}, "values": {"binding_energy_from_the_fermi_level_eV": 129.35, "binding_energy_from_the_fermi_level_by_site_eV": {"P1": 129.15, "P2": 129.55}, "counted_from": "the Fermi level"}, "ground_state": {"method": "r²SCAN", "program": "dft", "energy_above_hull_meV_per_atom": 15, "magnetic_order": "none"}, "notes_on_the_results": {"notes": ["The same calculation in plain r²SCAN gives a mean of 131.20 eV. Part of that difference is the core's own, and alike in all of the element's crystals.", "The remaining notes are on the crystal's structure and ground state.", "The crystal lies 15 meV per atom above another structure of this formula, one from our own calculations in space group P-6m2."]}, "run_times": {"this_property": ["HSE06 single point (6 atoms, 384 k-points): 26 s on 16 vCPUs (AMD EPYC).", "HSE06 ΔSCF core-level binding energy from a ground state and a spin-polarised core-hole run, 2 runs (36 atoms, 72 k-points): 22 to 25 min each on 32 vCPUs (Intel Xeon).", "r²SCAN single point (6 atoms, 432 k-points): 15 s on 4 vCPUs (AMD EPYC).", "r²SCAN ΔSCF core-level binding energy from a ground state and a spin-polarised core-hole run, 2 runs (36 atoms, 72 k-points): 1.7 to 2.0 min each on 16 vCPUs (AMD EPYC).", "Together these used 26 vCPU-hours."]}}